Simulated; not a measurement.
{"title": "In(CH₃)₂* → InCH₃* + CH₃*, at two bonded surface atoms (Al–H and N–In(CH₃)₂) on AlN(10-10)", "sort": "decomposition of an adsorbed fragment", "process": "epitaxy on AlN from the vapour, or its doping, pretreatment or contamination", "equation": "In(CH₃)₂* → InCH₃* + CH₃*", "surface": "AlN(10-10): the unreconstructed m-plane. It is clean but for the reacting site. The site is two bonded surface atoms (Al and N), of which the first bears H and the second In(CH₃)₂. In the equation, * marks a group on the surface.", "series": [{"series": "decomposition of an adsorbed fragment, as the reaction changes (crystal: AlN; face: (10-10); cover of the other sites: none; site: two bonded surface atoms; group's atom: the anion; other atom's group: H)", "what_changes": "the reaction", "here": "In(CH₃)₂* → InCH₃* + CH₃*, at two bonded surface atoms (Al–H and N–In(CH₃)₂)"}, {"series": "decomposition of an adsorbed fragment, as the crystal changes (reaction: In(CH₃)₂* → InCH₃* + CH₃*; face: (10-10); cover of the other sites: none; site: two bonded surface atoms; group's atom: the anion; other atom's group: H)", "what_changes": "the crystal", "here": "AlN, at two bonded surface atoms (Al–H and N–In(CH₃)₂)"}], "method": {"slab": "The slab has 6 atomic layers, and was built at the bulk's r²SCAN+rVV10 lattice constants. Its lowest two layers are held, as is the underside's ending of H. The top's reconstruction and cover were chosen, and weren't tested against others. For this record DFT relaxed all but the 48 held atoms of the slab's 122 (Al₄₈InC₂H₂₃N₄₈), in a periodic cell of 12.42 by 9.95 Å at 90° (1.23 nm²) that is 25 Å high. Any DFT that went into making the slab beforehand, as for its lattice constants, was done in our DFT code, another plane-wave PAW code.", "dft": "Plane-wave PAW DFT in VASP 6.6.1, with a cutoff of 500 eV, a 2×2 mesh of k-points shifted from Γ by 0.5 and 0.5 of a step, Gaussian smearing of 0.02 eV and a dipole correction. The PAW datasets are VASP's Al, C_GW_new, H_GW, In_d and N_GW_new, whose projectors are applied in real space on slabs. Structures were converged on r²SCAN+rVV10's own forces, to 0.03 eV/Å unless a doubt says otherwise, by our optimiser, in which a learned potential only chooses the next point. Each energy is then a single point from a fresh start, with its total moment held at a whole number. Where a closed shell on a slab had orbitals that polarise easily, or a narrow gap, a start with opposed moments was tried too, and a triplet if that won, if the gap was narrow or, in r²SCAN+rVV10, if one atom had filled and empty levels close together. A molecule with a small gap was tried at other total moments. Other methods began from r²SCAN+rVV10's moments, and on a slab kept an open shell's total. The lowest state is given, and that search can miss a lower one. The values in HSE06-D3(BJ), rev-vdW-DF2 and RPBE are such single points on r²SCAN+rVV10's structures, and not those methods' own minima or saddles. RPBE has no dispersion term, so can put a state that dispersion binds, as it does a large adsorbed molecule, far too high. Short launches in RPBE start each run, seed its spins, and print the charges of r²SCAN+rVV10's orbitals, which they then hold still. Their energies and forces, of which VASP can warn, aren't used.", "search": "Paths were searched with the potential PET-MAD (PET-MAD-S 1.6, learned from r²SCAN without spin), with D3(BJ) added. From 12 choices of reacting atoms it relaxed 120 poses with the bonds half made, tried to climb from 18 of them to saddles, and drove the bonds from 26 other starts, and found 6 paths, repeats included. The choices were of these sorts: the group's CH₃ moves to a surface Al atom that is three or more bonds from its site, and its In atom bonds to a surface N atom that is two bonds from its site; the group's CH₃ moves to a surface Al atom that is three or more bonds from its site, and its In atom bonds to a surface Al atom that is three or more bonds from its site; the group's CH₃ moves to a surface N atom that is two bonds from its site, and its In atom bonds to a surface Al atom that is three or more bonds from its site; the group's CH₃ moves to a surface N atom that is two bonds from its site, and its In atom bonds to a surface N atom that is two bonds from its site. One of the lowest paths was then tried in DFT. Each saddle has a negative curvature in DFT, and was followed down on both sides. A lower path, or another reaction altogether, may exist.", "zero_point_terms": "They are harmonic, from the vibrations of 19 atoms at and around the reacting bonds, with all the others held. Each is for r²SCAN+rVV10's own states, and needn't suit a method whose value is between others. DFT's are from central differences of 0.03 Å, which soften the turning of an X–H, so that a free H₂'s or HF's reads up to about 200i cm⁻¹. "}, "known_errors": ["This sort of step missed our check against measurements. Against a barrier that we estimated from the measured lifetime of SiH₃ on Si(001) and an assumed prefactor, with zero-point terms added and the lowest of our mechanisms, r²SCAN+rVV10 was 0.34 eV too low (36% of its size). On the same structures the error was 0.34 eV (37%) in HSE06-D3(BJ), 0.53 eV (56%) in rev-vdW-DF2, 0.40 eV (43%) in RPBE. These checks, and any counts of repeated searches, are from calculations in our DFT code, another code. On our DFT code's structures for 81 cases, VASP's barriers and energies differed from that code's by a mean 0.016 eV in r²SCAN+rVV10 (1.4% of their mean size), by 0.009 eV or less in HSE06-D3(BJ) and RPBE (under 1%), and by 0.031 eV in rev-vdW-DF2 (3%). In the 38 quickest of 64 cases that were repeated whole, r²SCAN+rVV10's values differed by a median 0.013 eV (1%). But three of those searches ended with another path or site, and had values up to fourfold, or 1.5 eV, apart.", "In 94 random steps of this kind, a second search with two to four times the tries found a path more than 0.1 eV lower, or one with no barrier, in 6, where barriers averaged 1.0 eV. Six slower ones hadn't ended, and neither search can find a mechanism that wasn't among its routes.", "In our DFT code, a finer k-mesh moved barriers and reaction energies by under 0.01 eV on average (under 1%), and by 0.17 eV at most.", "Energies are electronic ones, extrapolated to no smearing, with no zero-point, thermal or entropy terms and no spin–orbit coupling. They hold for this slab and coverage, and the slab's size wasn't varied for this case."], "doubts": ["Some of these results are doubtful; see the notes after them."], "reacting_bonds": {"site_and_mechanism": "the group's CH₃ moves to a surface Al atom that is three or more bonds from its site, and its In atom bonds to a surface N atom that is two bonds from its site", "bonds_to_form": ["C115–Al10", "In114–N7"], "bonds_to_break": ["In114–C115"]}, "outcome": "One saddle was found on the path.", "values": [{"quantity": "barrier", "definition": "The energy of the saddle less that of the surface before the step.", "eV": {"r²SCAN+rVV10": 0.09, "HSE06-D3(BJ)": 0.11, "rev-vdW-DF2": 0.1, "RPBE": 0.15}, "agreement": "The slab's 3 methods with dispersion span 0.02 eV.", "zero_point_term_to_add_eV": {"r²SCAN+rVV10": -0.03}}, {"quantity": "reverse barrier", "definition": "The energy of the saddle less that of the path's end.", "eV": {"r²SCAN+rVV10": 0.44, "HSE06-D3(BJ)": 0.38, "rev-vdW-DF2": 0.38, "RPBE": 0.34}, "agreement": "The slab's 3 methods with dispersion span 0.06 eV, or 14% of r²SCAN+rVV10's value.", "zero_point_term_to_add_eV": {"r²SCAN+rVV10": 0.0}}, {"quantity": "reaction energy", "definition": "The energy of the path's end less that of the surface before the step. It's negative where the step releases energy. The product is the minimum in which this path ends, and may not be the lowest.", "eV": {"r²SCAN+rVV10": -0.34, "HSE06-D3(BJ)": -0.28, "rev-vdW-DF2": -0.28, "RPBE": -0.19}, "agreement": "The slab's 3 methods with dispersion agree on the sign, and span 0.06 eV, or 18% of r²SCAN+rVV10's value. RPBE, without dispersion, has the same sign as r²SCAN+rVV10.", "zero_point_term_to_add_eV": {"r²SCAN+rVV10": -0.03}}, {"quantity": "reaction energy to the lowest product found", "definition": "The same equation's energy, to the lowest product of a separate search over sites and conformers, which a learned potential proposed and DFT relaxed. No path to that product was calculated. This case's series take this value. Its route or site, before it relaxed: the group's CH₃ moves to a surface Al atom that is three or more bonds from its site, and its In atom bonds to a surface N atom that is two bonds from its site. In it Al1 is bonded to N21, N22, N5 and C115; N5 is bonded to Al26, Al25, Al1 and In114; In114 is bonded to H113, C119, N6 and N5; C115 is bonded to H117, H116, H118 and Al1.", "eV": {"r²SCAN+rVV10": -0.47, "HSE06-D3(BJ)": -0.44, "rev-vdW-DF2": -0.41, "RPBE": -0.29}, "agreement": "The slab's 3 methods with dispersion agree on the sign, and span 0.06 eV, or 13% of r²SCAN+rVV10's value. RPBE, without dispersion, has the same sign as r²SCAN+rVV10."}], "rate_constants": {"about": "log₁₀ of rates in s⁻¹ over one saddle at one site, by harmonic transition-state theory. Each takes its method's energies, and r²SCAN+rVV10's quantum vibrations of the atoms that the zero-point terms cover, with those under 50 cm⁻¹ raised to that. The spread is that of the methods with dispersion. It isn't the whole error, since tunnelling, other paths, anharmonic motion and the other atoms' entropy are left out. None is given where a barrier is too low for the theory, or from a molecule that the method binds by under 3kT. They haven't been checked against measurements, and aren't rates of growth or etching.", "tables": [{"of": "From the surface before the step over the saddle.", "rates": [{"celsius": 1600, "log10_per_second": {"r²SCAN+rVV10": null, "HSE06-D3(BJ)": 12.7, "rev-vdW-DF2": 12.7, "RPBE": 12.6}}]}, {"of": "Backwards from the path's end over the saddle.", "rates": [{"celsius": 1100, "log10_per_second": {"r²SCAN+rVV10": 11.3, "HSE06-D3(BJ)": 11.5, "rev-vdW-DF2": 11.5, "RPBE": 11.7}, "spread_in_decades": 0.2}, {"celsius": 1350, "log10_per_second": {"r²SCAN+rVV10": 11.6, "HSE06-D3(BJ)": 11.7, "rev-vdW-DF2": 11.7, "RPBE": 11.9}, "spread_in_decades": 0.1}, {"celsius": 1600, "log10_per_second": {"r²SCAN+rVV10": 11.8, "HSE06-D3(BJ)": 11.9, "rev-vdW-DF2": 11.9, "RPBE": 12.0}, "spread_in_decades": 0.1}]}]}, "notes": ["HSE06-D3(BJ)'s exact exchange is on VASP's coarser grid (PRECFOCK = Fast). "], "states": {"about": "All of these are r²SCAN+rVV10's, unless a key names another method. An atom's number is its place in the cell, and a bonded neighbour is any atom within about 1.3 times the sum of the covalent radii, which at a saddle can be a mere contact. Energies count from the surface before the step, with any arriving gas far away. An imaginary wavenumber is from DFT's curvature along a direction that the optimiser's model gave, so its size is roughly a lower limit. A slab's gap and edges are those of the whole thin slab at its k-points, surface states and underside included, so they aren't the material's own. Those points omit Γ, so they can overstate even the slab's gap, and serve only to compare states. The dipole is the whole cell's, and is positive where its positive end is on top. Bader's charges are from VASP's smooth valence density, in basins that critic2 found, and in tests lay up to 0.23 e from those of our DFT code (about 6% of Si's, and 10% of H's). ", "in_order": [{"state": "the surface before the step", "is": "a minimum", "energy_eV": 0.0, "lengths_Å": {"C115–Al10": 5.3, "In114–N7": 3.88, "In114–C115": 2.16}, "bonded_neighbours_Å": {"N7": "Al3 1.77, Al27 1.83, Al28 1.83", "Al10": "N14 1.75, N31 1.83, N30 1.84", "In114": "H113 2.12, C115 2.16, C119 2.17, N6 2.23", "C115": "H118 1.09, H117 1.09, H116 1.09, In114 2.16"}, "bader_charges_e": {"N7": -2.31, "Al10": 2.32, "In114": 1.26, "C115": -0.33}, "gap_eV": {"r²SCAN+rVV10": 3.32, "HSE06-D3(BJ)": 4.1}, "band_edges_from_the_vacuum_eV": {"r²SCAN+rVV10": {"highest_filled": -5.8, "lowest_empty": -2.47}, "HSE06-D3(BJ)": {"highest_filled": -6.29, "lowest_empty": -2.19}}, "dipole_e_Å": 0.97}, {"state": "the path's start", "is": "a minimum", "energy_eV": 0.0, "lengths_Å": {"C115–Al10": 4.17, "In114–N7": 3.77, "In114–C115": 2.17}}, {"state": "the saddle", "is": "a saddle", "energy_eV": 0.09, "lengths_Å": {"C115–Al10": 3.05, "In114–N7": 3.43, "In114–C115": 2.2}, "angles_deg": {"In114–C115–Al10": 87, "C115–In114–N7": 131}, "bonded_neighbours_Å": {"N7": "Al3 1.78, Al27 1.83, Al28 1.84", "Al10": "N14 1.76, N30 1.84, N31 1.85", "In114": "C119 2.15, C115 2.20, N6 2.15", "C115": "H116 1.09, H118 1.10, H117 1.10, In114 2.20"}, "bader_charges_e": {"N7": -2.31, "Al10": 2.34, "In114": 1.31, "C115": -0.4}, "gap_eV": {"r²SCAN+rVV10": 3.22, "HSE06-D3(BJ)": 4.0}, "dipole_e_Å": 1.11, "other_bonds_since_the_reactants": "H113–In114 parted"}, {"state": "the path's end", "is": "a minimum", "energy_eV": -0.34, "lengths_Å": {"C115–Al10": 2.0, "In114–N7": 2.44, "In114–C115": 3.01}, "bonded_neighbours_Å": {"N7": "Al3 1.81, Al27 1.90, Al28 1.93, In114 2.44", "Al10": "N14 1.82, N30 1.94, N31 1.97, C115 2.00", "In114": "C119 2.12, N6 2.12, N7 2.44, H113 2.13", "C115": "H116 1.10, H118 1.10, H117 1.10, Al10 2.00"}, "bader_charges_e": {"N7": -2.25, "Al10": 2.38, "In114": 1.38, "C115": -0.55}, "gap_eV": {"r²SCAN+rVV10": 2.57, "HSE06-D3(BJ)": 3.33}, "dipole_e_Å": 1.2}]}, "structures": {"about": "Positions in Å of the reacting groups and the atoms that hold them, with the vacuum along +z. The slab is periodic in its plane, so two bonded atoms may be printed a cell apart. The minima and saddles are r²SCAN+rVV10's.", "the path's start": "Al3 7.75 2.59 13.52; N6 4.67 4.35 13.73; N7 7.75 4.34 13.71; Al10 4.65 7.58 13.49; N14 4.65 9.32 13.71; Al27 6.22 4.92 12.91; Al28 9.31 4.92 12.96; N30 3.10 6.81 12.87; N31 6.21 6.82 12.87; H113 4.46 2.28 15.42; In114 4.73 4.32 15.96; C115 2.98 5.41 16.64; H116 2.85 5.36 17.72; H117 3.13 6.47 16.37; H118 2.10 5.04 16.12; C119 6.65 4.04 16.92", "the saddle": "Al3 7.74 2.58 13.52; N6 4.68 4.33 13.70; N7 7.74 4.35 13.74; Al10 4.64 7.57 13.53; N14 4.65 9.32 13.70; Al27 6.23 4.91 12.87; Al28 9.31 4.92 12.97; N30 3.10 6.81 12.87; N31 6.20 6.81 12.88; H113 4.50 2.23 15.40; In114 5.02 4.69 15.79; C115 3.77 6.46 16.24; H116 3.75 6.64 17.31; H117 4.10 7.42 15.81; H118 2.76 6.24 15.89; C119 6.50 3.84 17.10", "the path's end": "Al3 7.74 2.52 13.46; N6 4.72 4.30 13.70; N7 7.64 4.30 13.82; Al10 4.65 7.55 13.85; N14 4.67 9.36 13.67; Al27 6.20 4.96 12.78; Al28 9.28 4.92 13.01; N30 3.13 6.83 12.90; N31 6.20 6.83 12.87; H113 5.20 2.31 15.35; In114 5.86 4.34 15.48; C115 4.54 7.03 15.78; H116 5.45 7.10 16.38; H117 3.91 7.85 16.16; H118 4.01 6.11 16.07; C119 6.53 4.63 17.48"}, "notes_on_the_results": {"doubts": ["At the saddle none of the step's own bonds is clearly forming or breaking: each is either well beyond a bond's length or little changed by the unstable mode, in which H116 moves most. So it's either a very loose saddle or that of another motion on the way, such as a group's turning. Values that rest on it are this path's, and a better path may lie lower."]}, "run_times": ["relaxations with the learned potential PET-MAD and D3(BJ) (122 atoms): 68 s on 8 vCPUs (Intel Xeon).", "search for the step's paths with the learned potential PET-MAD and D3(BJ) (122 atoms): 5,076 s on 16 vCPUs (Intel Xeon).", "r²SCAN+rVV10 relaxation in VASP, with the learned potential PET-MAD choosing the steps, 4 runs (122 atoms): 400 to 795 s each on 32 vCPUs (AMD EPYC, Intel Xeon).", "r²SCAN+rVV10 single point in VASP, after a rough start in RPBE, 7 runs (122 atoms): 314 to 683 s each on 32 vCPUs (AMD EPYC).", "r²SCAN+rVV10 search for saddles and their ends in VASP, with the learned potential PET-MAD choosing the steps (122 atoms): 4,198 s on 32 vCPUs (Intel Xeon).", "rev-vdW-DF2 single point in VASP, after a rough start in RPBE, 4 runs (122 atoms): 328 to 433 s each on 16 vCPUs (AMD EPYC, Intel Xeon).", "RPBE single point in VASP, after a rough start in RPBE, 4 runs (122 atoms): 289 to 374 s each on 16 vCPUs (AMD EPYC, Intel Xeon).", "HSE06-D3(BJ) single point in VASP, after a rough start in RPBE, 4 runs (122 atoms): 1,434 to 1,554 s each on 32 vCPUs (AMD EPYC, Intel Xeon).", "r²SCAN+rVV10 force constants by finite differences in VASP, 3 runs (122 atoms): 9,560 to 13,251 s each on 32 vCPUs (AMD EPYC, Intel Xeon).", "search for the lowest product with the learned potential PET-MAD and D3(BJ) (122 atoms): 544 s on 16 vCPUs (AMD EPYC)."]}